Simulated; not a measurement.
{"formula": "RbBH4", "space_group": "F-43m", "property": "the elastic constants, and the bulk, shear and Young's moduli", "method": {"name": "small strains, starting from the crystal as relaxed in MS2", "program": "VASP 6.6.1", "run_in": "MS2", "as_run": ["VASP strained the relaxed crystal, in MS2."], "in_general": "The cell is strained slightly along each independent direction, its atoms are relaxed, and the elastic constants are read from the stresses, in the ground state's own method and magnetic order. The moduli are Hill's means for a dense polycrystal at 0 K. They say how a perfect crystal gives at first, and nothing of when it yields or breaks. Our DFT code, VASP or ABINIT gives the forces and stresses, and our own scripts fit the constants to them. Outside our DFT code they also relax the atoms, and they correct VASP's stress for its cutoff.", "caveats": ["At room temperature it is cubic, with its BH₄ ions oriented at random. This is an ordered cubic model, in which they all have the same orientation."]}, "notes": ["VASP strained the relaxed crystal, in MS2."], "values": {"bulk_modulus_in_GPa": 14, "shear_modulus_in_GPa": 8, "Young's_modulus_in_GPa": 21}, "structure": {"cell": {"a": 6.915}, "sites": [["Rb", "4a", 0, 0, 0], ["B", "4b", 0.5, 0.5, 0.5], ["H", "16e", 0.3977, 0.3977, 0.3977]], "relaxed_in": "MS2", "starting_structure": "a calculated one from the Materials Project"}, "notes_on_the_results": {"notes": ["Elastic constants in GPa (atoms relaxed under strains of about 1%): C₁₁ = 32.0, C₁₂ = 4.3, C₄₄ = 6.0.", "A polycrystal, by Hill's mean: bulk modulus 13.5 GPa, shear modulus 8.5 GPa, Young's modulus 21.0 GPa, Poisson's ratio 0.24."]}, "run_times": {"this_calculation": ["The learned potential PET-OMat, finite-difference Hessian to precondition DFT's relaxation, 2 runs (6 atoms): 8 to 9 s each on 4 vCPUs (Intel Xeon).", "VASP, MS2 relaxation in a fixed cell for the elastic constants, 2 runs (6 atoms, 6×6×6 k-mesh, 3 steps): 83 s to 2.3 min each on 4 vCPUs (AMD EPYC).", "Together these used 16 vCPU-minutes."]}}